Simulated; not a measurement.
{"formula": "TiTa4B6", "space_group": "Cmmm", "property": "plasma frequency and Fermi velocity", "method": {"name": "r²SCAN", "program": "The DFT code and BoltzTraP2 26.3.1", "known_error": "In our tests on 28 metals, its plasma frequencies missed the measured ones by 13% in the median and were mostly too high, most of all in the magnets Fe and FeSn, at 1.7 and 2.6 times the measured."}, "notes": ["BoltzTraP2 interpolated the bands from 818 irreducible k-points. The sums over the Fermi surface are at 300 K, without spin–orbit coupling. The plasma frequency is Drude's, unscreened. All electrons are taken to have one mean free path λ, which isn't calculated. Correlations that make electrons heavier are left out."], "values": {"plasma_frequency_eV": 4.27, "rms_fermi_velocity_1e5_m_per_s": 6.28, "resistivity_times_mean_free_path_1e-16_ohm_m2": 18.0, "lowest_plasma_frequency_eV": 4.07, "highest_plasma_frequency_eV": 4.58, "resistivity_times_mean_free_path_along_best_axis_1e-16_ohm_m2": 15.6, "resistivity_times_mean_free_path_along_worst_axis_1e-16_ohm_m2": 19.6}, "structure": {"cell": {"a": 3.121, "b": 22.604, "c": 3.276}, "sites": [["Ti", "2a", 0, 0, 0], ["Ta", "4i", 0, 0.3866, 0], ["Ta", "4j", 0, 0.1939, 0.5], ["B", "4i", 0, 0.2729, 0], ["B", "4j", 0, 0.0805, 0.5], ["B", "4j", 0, 0.4615, 0.5]], "relaxed_in": "r²SCAN", "starting_structure": "a calculated one from the Open Quantum Materials Database"}, "ground_state": {"method": "r²SCAN", "program": "dft", "energy_above_hull_meV_per_atom": 12, "magnetic_order": "none"}, "notes_on_the_results": {"notes": ["The plasma frequency is 4.58 eV along a, 4.13 along b and 4.07 along c, with a root mean square of 4.27. On their own k-mesh, these sums have 0.19 states per eV and atom at the Fermi level.", "The resistivity times λ is 15.6 × 10⁻¹⁶ Ω m² along a, 19.3 along b and 19.6 along c, with a harmonic mean of 18.0."]}, "run_times": {"this_property": ["r²SCAN single point with band energies, 5 runs (11 atoms, 560 k-points): from 9 s (bands at 320 k-points) to 18 s (bands at 417 k-points) on 16 vCPUs (AMD EPYC), summing to 71 s.", "BoltzTraP2, band interpolation and Boltzmann transport, 3 runs (11 atoms): from 10 s (6 bands, 128 irreducible k-points) to 15 s (7 bands, 818 irreducible k-points) on 4 vCPUs (AMD EPYC), summing to 36 s.", "Together these used 21 vCPU-minutes."]}}